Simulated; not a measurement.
{"formula": "Y3ScCSb2", "space_group": "Immm", "property": "plasma frequency and Fermi velocity", "method": {"name": "r²SCAN", "program": "The DFT code and BoltzTraP2 26.3.1", "known_error": "In our tests on 28 metals, its plasma frequencies missed the measured ones by 13% in the median and were mostly too high, most of all in the magnets Fe and FeSn, at 1.7 and 2.6 times the measured."}, "notes": ["BoltzTraP2 interpolated the bands from 197 irreducible k-points. The sums over the Fermi surface are at 300 K, without spin–orbit coupling. The plasma frequency is Drude's, unscreened. All electrons are taken to have one mean free path λ, which isn't calculated. Correlations that make electrons heavier are left out.", "These are the figures of the magnetic order that is given, and can change much with that order."], "caution": "The crystal's structure or ground state is in some doubt; see the notes after the results.", "values": {"plasma_frequency_eV": 2.65, "rms_fermi_velocity_1e5_m_per_s": 3.4, "resistivity_times_mean_free_path_1e-16_ohm_m2": 26.1, "lowest_plasma_frequency_eV": 2.44, "highest_plasma_frequency_eV": 2.77, "resistivity_times_mean_free_path_along_best_axis_1e-16_ohm_m2": 24.9, "resistivity_times_mean_free_path_along_worst_axis_1e-16_ohm_m2": 28.6, "spin_polarisation_of_current_percent": 32}, "structure": {"cell": {"a": 4.505, "b": 4.737, "c": 15.851}, "sites": [["Y", "2a", 0, 0, 0], ["Y", "4j", 0.5, 0, 0.3399], ["Sc", "2c", 0.5, 0.5, 0], ["C", "2d", 0.5, 0, 0.5], ["Sb", "4j", 0.5, 0, 0.1412]], "relaxed_in": "r²SCAN", "starting_structure": "a calculated one from the Alexandria database"}, "ground_state": {"method": "r²SCAN", "program": "dft", "energy_above_hull_meV_per_atom": 24, "magnetic_order": "ferromagnetic"}, "notes_on_the_results": {"notes": ["The plasma frequency is 2.77 eV along a, 2.73 along b and 2.44 along c, with a root mean square of 2.65.", "The resistivity times λ is 24.9 × 10⁻¹⁶ Ω m² along a, 25.0 along b and 28.6 along c, with a harmonic mean of 26.1.", "The mean plasma frequency is 2.15 eV for the majority spin and 1.54 eV for the minority spin, which add in squares. In these sums the two spins have 0.36 and 0.20 states per eV and atom, with root-mean-square velocities of 3.47 and 3.28 × 10⁵ m/s. With one relaxation time, the current's spin polarisation is 32%, in favour of the majority spin.", "The remaining notes are on the crystal's structure and ground state.", "DFT often gives a metal weak moments that the real one lacks, so this one's may not be real."]}, "run_times": {"this_property": ["r²SCAN single point with band energies, 3 runs (7 atoms, 576 k-points, spin-polarised): from 16 s (bands at 197 k-points) to 28 s (bands at 320 k-points) on 16 vCPUs (AMD EPYC), summing to 63 s.", "BoltzTraP2, band interpolation and Boltzmann transport, 2 runs (7 atoms, 13 bands): 3 s (79 irreducible k-points) and 3 s (197 irreducible k-points) on 4 vCPUs (AMD EPYC).", "Together these used 17 vCPU-minutes."]}}